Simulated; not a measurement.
{"formula": "TeSO4", "space_group": "Cc", "property": "electronic permittivity and Born charges", "method": {"name": "HSE06 perturbation theory, with the ions held, on the structure from r²SCAN", "program": "dft", "known_error": "In our tests of HSE06 on 19 crystals without moments, the electronic permittivity was typically 2% from the measured one, and at worst 35% too low."}, "notes": ["The indices and the reflectance, at normal incidence, hold well below the gap and above the vibrations, and the polarisability is by Clausius and Mossotti's relation. A single permittivity is a mean over directions, and the single index and the reflectance follow from the mean electronic permittivity. The principal indices are listed lowest first, and the birefringence is their spread.", "Tensors have x along a and y in the plane of a and b, and a Born tensor is that of the atom at its site's listed position, with a row for each direction of the field. An element's sites are numbered in the structure's order.", "The structure's stability wasn't tested in HSE06.", "The values leave out spin–orbit coupling.", "The remaining notes are on the crystal's structure and ground state.", "The gap in r²SCAN is typically 20 to 30% too narrow, by our tests.", "With spin–orbit coupling a gap in r²SCAN is usually too narrow, so it needn't be nearer the real one than the gap without."], "caution": "Some of these results are doubtful; see the notes after them.", "structure": {"cell": {"a": 7.761, "b": 12.311, "c": 4.414, "beta": 120.8}, "sites": [["Te", "4a", 0, 0.1126, 0], ["S", "4a", 0.0228, 0.3736, 0.2621], ["O", "4a", -0.0015, 0.2534, 0.3208], ["O", "4a", 0.2083, 0.368, 0.1815], ["O", "4a", 0.3569, 0.0963, 0.401], ["O", "4a", 0.4788, 0.451, 0.8715]], "relaxed_in": "r²SCAN", "starting_structure": "a calculated one from the Alexandria database"}, "values": {"electronic_permittivity": 3.76, "refractive_index": 1.94, "principal_refractive_indices": [1.784, 2.0, 2.026], "birefringence": 0.242, "reflectance_below_the_gap": 0.102, "electronic_polarisability_Å3_per_formula_unit": 10.4, "electronic_permittivity_tensor": [[3.69, 0, 0.46], [0, 4.0, 0], [0.46, 0, 3.59]], "born_charges_e": [{"site": "Te", "mean": 5.28, "tensor": [[4.98, -0.57, 0.99], [-0.29, 5.69, 0.37], [0.73, 0.95, 5.18]]}, {"site": "S", "mean": 2.99, "tensor": [[3.63, -0.18, 0.63], [0.83, 3.26, -1.38], [1.28, -0.55, 2.07]]}, {"site": "O1", "mean": -1.96, "tensor": [[-0.97, -0.34, 0.11], [0.19, -3.9, -0.57], [0.18, -0.21, -1.01]]}, {"site": "O2", "mean": -2.06, "tensor": [[-4.24, 0.06, -0.26], [-1.16, -0.89, -0.09], [-1.87, -0.01, -1.06]]}, {"site": "O3", "mean": -1.93, "tensor": [[-2.07, -0.21, -2.19], [-0.32, -0.97, -0.98], [-1.21, -0.22, -2.77]]}, {"site": "O4", "mean": -2.31, "tensor": [[-1.33, 0.63, 0.73], [0.35, -3.18, -0.87], [0.88, -1.2, -2.42]]}]}, "ground_state": {"method": "r²SCAN", "program": "dft", "energy_above_hull_meV_per_atom": 90, "magnetic_order": "none"}, "notes_on_the_results": {"notes": ["Those differ slightly, which adds to the error of any difference between the runs, and can by itself fail a check.", "The field's k-mesh was a little too coarse. So HSE06's response is corrected by two thirds of the change that r²SCAN shows from that mesh to a converged one, since HSE06's electronic permittivity changed by about that share in our tests. Uncorrected, the mean electronic permittivity is 3.70."]}, "run_times": {"this_property": ["HSE06 single point (12 atoms, 16 k-points): 9 s on 16 vCPUs (AMD EPYC).", "HSE06 DFPT permittivity and Born charges with their ground state (12 atoms, 16 k-points): 4.5 min on 16 vCPUs (AMD EPYC).", "r²SCAN DFPT permittivity and Born charges with their ground state (12 atoms, 16 k-points): 76 s on 4 vCPUs (AMD EPYC).", "r²SCAN DFPT permittivity and Born charges with their ground state (12 atoms, 54 k-points, further k-points of its own for the field's response): 38 s on 4 vCPUs (AMD EPYC 9R45).", "Together these used 83 vCPU-minutes."]}}